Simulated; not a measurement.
{"step": "Pt(MeCp)* → Pt(cyclo[C(CH2)CHCHCHCH])* + H*", "abbreviations": {"MeCp": "methylcyclopentadienyl, C6H7"}, "face": "Pt(111)", "about": "Part of a network of reactions for the thermal atomic layer deposition of Pt on itself. The slab was cut from the crystal at rev-vdW-DF2's lattice (a = 3.954 Å), and is 6.8 Å thick, with its lowest 50% of atoms held. In rev-vdW-DF2's tests of this slab with Cl, CO and an adatom, a finer k-mesh than the energies' moved an energy of adsorption by up to 0.02 eV (1.5%), a wider cell (where the site was the same) by 0.03 eV (1.7%), and more held layers by 0.04 eV (2.7%), where the percentages are of those energies' mean size.", "method": "Plane-wave PAW DFT in our DFT code. rev-vdW-DF2 made the structures and vibrations, from starts that learned potentials proposed, and r²SCAN+rVV10, optB88-vdW and RPBE are single points on those structures. optB88-vdW is close kin to rev-vdW-DF2, so their agreement shows little, and RPBE has no dispersion, so it binds large fragments too weakly. A star marks what is adsorbed. Each fragment is alone in its cell on a clean face, where a film that grows is crowded and rough. Energies are electronic, with no zero-point energy unless they say so. The slab is Pt76, with its lowest 38 atoms held, in a cell of 1.29 nm² by 25 Å, with a dipole correction. Its k-mesh is 2×2 shifted for structures and 3×3 shifted for energies, which are extrapolated from a Gaussian smearing of 0.2 eV. Each energy had a search for lower electronic states. rev-vdW-DF2's also tested for a magnet, and the other methods have spin only where it found one. Wavenumbers are with the slab held still, so by the reduced mass the stretch of a bond to one of its atoms is too low, by up to about half where that atom is much the lighter. Reactants and products are each at their lowest found, and apart, from runs that aren't among those timed here. Atoms count as bonded within 1.22 times the sum of their covalent radii plus 0.1 Å, and hollows of different stacking aren't told apart.", "search": "The learned potential PET-MAD began 18 scans and 40 guesses with the bonds half made, and refined the lowest, which it also tried at 24 other places. Another learned potential climbed from 32 copies of the lowest tops. DFT tried 4 of the lowest paths, and a lower one may exist. Moves between sites and conformers are taken to be faster than the step. One calculator jumped between all these structures, which is the likely cause of any warning on its trajectory's energy.", "known_errors": ["Against 15 barriers of small molecules on Ru, Rh, Ir and NiAl, derived from measurements (three are those of functionals that match molecular beams, one of them RPBE), the mean absolute error was 0.41 eV (46% of the mean size) in rev-vdW-DF2, 0.50 (55%) in r²SCAN+rVV10, 0.35 (39%) in optB88-vdW and 0.16 (18%) in RPBE. On average rev-vdW-DF2 put the 7 from the gas 0.56 eV (77%) too low, the 5 splittings on the surface 0.29 eV (31%) too low and the 3 recombinations 0.28 eV (22%) too high. In rev-vdW-DF2, 29 differences between them of over 0.2 eV (0.87 on average) were 58% off, and 86% had the right sign. So rev-vdW-DF2 missed our pass mark (0.2 eV and 25%, with differences under 50% off and 85% right in sign). RPBE met it. Trends between faces are barely tested. No measured case had a halogen, a precursor or a large ligand, or was on Mo or a silicide.", "In all 26 whole reactions that were checked against tabulated enthalpies (of metal halides, carbonyls and RuO₄), all four methods put the way from the gaseous precursor to the film too far uphill, by a mean 1.6 to 1.9 eV a molecule (47% to 57% of the mean size). Their spread doesn't show this error, and how it's shared among the steps is unknown.", "A random 162 steps were searched again on PET-MAD alone, about three times as hard and from another seed. In rev-vdW-DF2 its top was over 0.1 eV lower (about 14% of a typical barrier) in 24, and that much higher in 11. Only 10 of the lower ones were converged saddles that lead to the products, and those were at most 0.5 eV lower.", "As a test of the program alone, VASP made r²SCAN+rVV10 single points on the same structures for 1099 steps of smaller fragments without spin. Its barriers differed from our DFT code's by a mean 0.004 eV (0.6% of their mean size), and by at most 0.03."], "outcome": "The top is a saddle that was converged on DFT's forces, with a negative curvature along its mode. DFT relaxations from its two sides gave the structures before and after it. Those could stop at 0.05 eV/Å, so either may be a shelf and no true minimum.", "top_above_the_reactants_eV": {"rev-vdW-DF2": 0.79, "r²SCAN+rVV10": 0.82, "optB88-vdW": 0.78, "RPBE": 0.95, "range": "0.17 eV, 20% of their mean size (0.04 eV without RPBE)"}, "reaction_energy_eV": {"rev-vdW-DF2": -0.06, "r²SCAN+rVV10": -0.35, "optB88-vdW": 0.09, "RPBE": 0.84, "range": "1.19 eV, 355% of their mean size (0.44 eV without RPBE)", "signs": "differ"}, "rates": {"about": "By transition-state theory, at kT/h over the highest in free energy of the top and the two sides, with no tunnelling, diffusion or count of equivalent paths. Where two fragments meet, a constant is per site, and is to be multiplied by both coverages. The adsorbate's atoms vibrate harmonically on a rigid slab, with imaginary modes and those under 50 cm⁻¹ raised to that, which understates the entropy of what is loosely bound.", "°C": [200, 300, 400], "forward": {"rev-vdW-DF2_zero_point_change_to_the_top_eV": -0.15, "rev-vdW-DF2_prefactor_over_the_top_at_300_°C_per_s": "1.5e+12", "log10_rate_constant_per_s": {"rev-vdW-DF2": [5.3, 6.5, 7.4], "r²SCAN+rVV10": [5.0, 6.3, 7.2], "optB88-vdW": [5.4, 6.6, 7.5], "RPBE": [3.6, 5.2, 6.2], "range": [1.8, 1.4, 1.3], "range_without_RPBE": [0.4, 0.3, 0.3]}}, "backward": {"rev-vdW-DF2_zero_point_change_to_the_top_eV": 0.04, "rev-vdW-DF2_prefactor_over_the_top_at_300_°C_per_s": "5.3e+13", "log10_rate_constant_per_s": {"rev-vdW-DF2": [4.2, 5.9, 7.1], "r²SCAN+rVV10": [0.9, 3.2, 4.8], "optB88-vdW": [5.9, 7.3, 8.3], "RPBE": [12.1, 12.5, 12.7], "range": [11.2, 9.3, 7.9], "range_without_RPBE": [5.0, 4.1, 3.5]}}}, "in_rev-vdW-DF2": {"apart": {"Pt(MeCp)*": "Pt to 3 Pt", "Pt(cyclo[C(CH2)CHCHCHCH])*": "Pt to 3 Pt; C to 1 Pt (×4)", "H*": "H to 3 Pt"}, "along_the_path": {"before": {"eV_against_the_top_on_the_structures_mesh": -0.81, "parting_C2–H3_Å": 1.1, "bonded": "Pt to 3 Pt"}, "top": {"eV_against_the_top_on_the_structures_mesh": 0.0, "parting_C2–H3_Å": 1.84, "bonded": "Pt to 3 Pt; H to 1 Pt"}, "after": {"eV_against_the_top_on_the_structures_mesh": -0.06, "parting_C2–H3_Å": 2.94, "bonded": "Pt to 3 Pt; H to 1 Pt"}}, "at_the_top": {"bonds_to_the_slab_Å": {"Pt1–Pt(s)": [2.56, 2.61, 2.65], "H3–Pt(s)": [1.6]}, "own_bonds_Å": {"C2–C6": 1.38, "Pt1–C7": 2.29, "C6–C7": 1.47, "Pt1–C9": 2.18, "C7–C9": 1.43, "Pt1–C11": 2.19, "C9–C11": 1.45, "Pt1–C13": 2.32, "C6–C13": 1.46, "C11–C13": 1.42}, "bader_charge_e": 0.43, "bader_charges_e": {"Pt1": 0.19, "C2": -0.04, "C6": 0.01, "C7": -0.06, "C9": -0.06, "C11": -0.07, "C13": -0.07}, "work_function_eV": {"clean": 5.95, "with_it": 4.59}, "d_band_centre_of_the_bonded_atoms_when_clean_eV": -2.18, "largest_move_of_a_slab_atom_Å": 0.14, "wavenumbers_cm-1": "110i 45 64 70 91 113 141 223 272 334 368 439 490 544 594 645 740 770 792 809 821 870 889 904 940 1020 1024 1042 1216 1285 1290 1333 1386 1411 1496 1760 3063 3129 3132 3145 3155 3156", "structure_Å": "Pt1 0.00 0.00 2.03; C2 -1.29 3.13 3.47; H3 -1.30 3.63 1.70; H4 -0.64 4.00 3.59; H5 -2.37 3.30 3.48; C6 -0.79 1.86 3.63; C7 -1.52 0.59 3.64; H8 -2.59 0.49 3.48; C9 -0.64 -0.46 4.06; H10 -0.93 -1.47 4.31; C11 0.70 0.09 4.09; H12 1.61 -0.44 4.37; C13 0.62 1.46 3.72; H14 1.46 2.14 3.62; Pt(s) -1.08 1.25 -0.05; Pt(s) 1.59 0.12 0.03; Pt(s) -0.74 -1.57 0.08; Pt(s) -1.35 3.99 0.14"}}, "doubts": ["Some of these results are doubtful; see the notes after them."], "notes_on_the_results": {"doubts": ["Pt(cyclo[C(CH2)CHCHCHCH])* has a ring that lies on the slab, and holds its Pt by only one carbon, so it's well on the way to splitting."]}, "run_times": ["a search for a fragment's poses with the learned potential PET-MAD (90 atoms): 881 s on 16 vCPUs (Intel Xeon).", "a search for a step's saddles with the learned potential PET-MAD (90 atoms): 1,096 s on 16 vCPUs (Intel Xeon).", "rev-vdW-DF2 search for a saddle and its ends in our DFT code, with the learned potential PET-MAD choosing the steps, 2 runs (90 atoms): 1,306 to 1,392 s each on 16 vCPUs (AMD EPYC, Intel Xeon).", "rev-vdW-DF2 relaxation of a slab in our DFT code (76 atoms): 85 s on 16 vCPUs (Intel Xeon).", "rev-vdW-DF2 single point on a slab in our DFT code, with a search for lower electronic states, 3 runs (76 to 90 atoms): 26 to 648 s each on 16 vCPUs (AMD EPYC, Intel Xeon).", "r²SCAN+rVV10 single point on a slab in our DFT code, with a search for lower electronic states, 2 runs (76 to 90 atoms): 201 to 215 s each on 16 vCPUs (AMD EPYC).", "optB88-vdW single point on a slab in our DFT code, with a search for lower electronic states, 2 runs (76 to 90 atoms): 106 to 178 s each on 16 vCPUs (AMD EPYC, Intel Xeon).", "RPBE single point on a slab in our DFT code, with a search for lower electronic states, 2 runs (76 to 90 atoms): 73 to 88 s each on 16 vCPUs (AMD EPYC, Intel Xeon).", "searches for saddles and their ends with a learned potential, and not DFT (90 atoms): 21 s on one shared H100.", "rev-vdW-DF2 force constants of an adsorbate by finite differences in our DFT code, 3 runs (90 atoms): 615 to 986 s each on 16 vCPUs (AMD EPYC, Intel Xeon)."]}